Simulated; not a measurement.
{"formula": "Tl2Cu2AuBr6", "space_group": "P-1", "property": "band gap", "method": {"name": "HSE06, without phonons or spin–orbit coupling, but for the values that name the coupling", "program": "dft", "known_error": "We have no test on such magnets, and in our tests on 44 magnetic insulators of 3d metals HSE06 missed the measured gap by 0.7 eV on average."}, "notes": ["Whether the gap is direct is judged in the zone of the magnetic cell, which is twice as large as the crystal's primitive cell and folds its bands.", "That is with the moments along c, and is only an estimate, since a magnet's band edges may be other states in the two methods.", "The remaining notes are on the crystal's structure and ground state.", "r²SCAN binds monovalent Cu in halides too weakly against divalent Cu and the metal, by 0.3 to 0.5 eV for each Cu atom in our tests against measurement. So it makes the real CuCl, CuBr and CuI unstable, and halides with less Cu too stable.", "r²SCAN+rVV10 can choose the wrong magnetic order, or give one to a crystal that really has none."], "values": {"band_gap_eV": 0.84, "gap_type": "indirect", "least_direct_gap_eV": 0.92, "band_gap_with_spin_orbit_eV": 0.84, "sizes_of_the_largest_moments_within_atomic_spheres_μB": {"Au": 0.31}}, "structure": {"cell": {"a": 5.96, "b": 7.301, "c": 7.692, "alpha": 116.21, "beta": 92.22, "gamma": 93.7}, "sites": [["Tl", "2i", 0.2756, 0.7976, 0.5987], ["Cu", "2i", 0.2765, 0.4798, 0.9543], ["Au", "1a", 0, 0, 0], ["Br", "2i", 0.2367, 0.2635, 0.6215], ["Br", "2i", 0.2399, 0.3539, 0.1885], ["Br", "2i", 0.2886, 0.8392, 0.1314]], "relaxed_in": "r²SCAN+rVV10", "starting_structure": "a calculated one from the Alexandria database"}, "ground_state": {"method": "r²SCAN+rVV10", "program": "dft", "energy_above_hull_meV_per_atom": 76, "band_gap_eV": 0.2, "band_gap_with_spin_orbit_eV": 0.19, "magnetic_order": "antiferromagnetic"}, "notes_on_the_results": {"notes": ["Spin–orbit coupling doesn't change the gap in r²SCAN+rVV10 on this structure, and so is taken not to change HSE06's.", "The coupling changes the ground state's gap by at most a third, and on average narrows its direct gaps by under a third of the least one, so the bands are taken not to be inverted by it.", "The remaining notes are on the crystal's structure and ground state.", "The crystal's relaxation began in space group C2/m with 11 atoms in the primitive cell, and didn't keep that symmetry."]}, "run_times": {"this_property": ["HSE06 single point with band energies, 2 runs (22 atoms, 12 k-points, spin-polarised): 30 s (bands at 7 k-points) and 35 s (bands at 9 k-points) on 32 vCPUs (AMD EPYC).", "PBEsol+U single point (22 atoms, 8 k-points, spin-polarised): 7 s on 4 vCPUs (AMD EPYC).", "HSE06 single point (22 atoms, 12 k-points, spin-polarised): 18 s on 32 vCPUs (AMD EPYC).", "Together these used 45 vCPU-minutes."]}}